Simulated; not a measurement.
{"formula": "MnAuF6", "space_group": "C2/c", "property": "magnetic ordering temperature, exchange couplings and magnons", "method": {"name": "r²SCAN+U (U = 1.7 eV on Mn) fit to collinear orders' energies, with a classical Monte Carlo", "program": "The DFT code and UppASD 6.0.2", "known_error": "On oxides and fluorides with a U it was mostly too low, and came within a quarter of the measured ordering temperature for 7 of 9 in our first test but only 1 of 11 in a second, where it gave 0.1 to 2 times the measured one, and it was far too high for a ferromagnetic iodide."}, "notes": ["These values belong to the calculated collinear order, which may well not be the real one, and another order would have others.", "The couplings are from the energies of collinear orders, with the relaxed crystal held. 23 runs were made, in cells of up to 64 atoms. The k-meshes have 24 to 54 points.", "The model leaves out anisotropy, which can hold a collinear order against a small gain.", "The Curie–Weiss temperature is much rougher than an ordering temperature, and can have the wrong sign where couplings compete.", "A coupling's neighbours are the number of such pairs that an atom of its first site has, on average.", "With a U the couplings and magnons may still be too strong. Classical spins order too low, which can hide that in the temperature.", "The values leave out spin–orbit coupling.", "The remaining notes are on the crystal's structure and ground state.", "r²SCAN+U can choose the wrong magnetic order, or give one to a crystal that really has none."], "caution": "Some of these results are doubtful; see the notes after them.", "values": {"neel_temperature_K": null, "mean_field_temperature_K": null, "curie_weiss_temperature_K": 79, "model_keeps_the_order": false, "magnon_bandwidth_meV": null, "mean_spins_with_what_they_induce_μB": {"Mn": 3.0, "Au": 1.0}, "chief_couplings": [{"pair": "Mn–Au", "distance_Å": 3.55, "neighbours": 2, "J_meV": -5.5}, {"pair": "Mn–Au", "distance_Å": 3.79, "neighbours": 2, "J_meV": 24.6}, {"pair": "Au–Au", "distance_Å": 4.92, "neighbours": 2, "J_meV": -1.7}, {"pair": "Au–Au", "distance_Å": 6.71, "neighbours": 2, "J_meV": -11.3}]}, "structure": {"cell": {"a": 4.946, "b": 8.89, "c": 9.842, "beta": 94.26}, "sites": [["Mn", "4e", 0, 0.3713, 0.25], ["Au", "4a", 0, 0, 0], ["F", "8f", 0.168, 0.2365, 0.3559], ["F", "8f", 0.1686, 0.4757, 0.8585], ["F", "8f", 0.2137, 0.1249, 0.861]], "relaxed_in": "r²SCAN+U (U = 1.7 eV on Mn)", "starting_structure": "a calculated one from the Alexandria database"}, "ground_state": {"method": "r²SCAN+U", "program": "dft", "energy_above_hull_meV_per_atom": 40, "magnetic_order": "antiferromagnetic"}, "notes_on_the_results": {"notes": ["Those differ slightly, which adds to the error of any difference between the runs, and can by itself fail a check.", "They are fitted to E = −Σ J e·e over pairs of unit vectors, so a positive J favours parallel spins. There are 16 couplings, out to 6.9 Å, which take in those of longer bonds. Of the couplings, 12 are too small to tell from none, and taken as none. The fit has no separate term for one bond within that reach, at 6.57 Å, so its coupling is either missing or taken in by others. The fit misses the energies by 0.66 meV per spin, where those energies span 60 meV per spin. So large a misfit could hide weak couplings that matter, so the results are rough. One of the orders lies 13 meV per spin below the calculated order.", "All of one atom's couplings add up to: Mn +38.2, Au +12.3 meV.", "Cooled in UppASD, the model ends in a spiral or canted state, 18 meV per spin below this order. That gain is 59.4% of the cooled state's energy. In that state the Mn–Au pairs at 3.55 Å that are parallel in this order have a mean cosine of −0.27, and the Au–Au pairs at 6.71 Å that are parallel in this order have a mean cosine of −0.86.", "In a classical Monte Carlo (UppASD) the cooled state orders at 85 K, against 240 K in mean field. Since that state isn't the collinear order that was calculated, neither of its temperatures is given as a value. In one direction its order has next to no stiffness, since its layers or chains are hardly coupled or since couplings cancel, and a lone layer or chain of such spins never quite orders. So the Monte Carlo's figure is only an estimate: the temperature at which the order spreads across the finite sample that was simulated, or across one of its layers. Whether and where the real crystal orders would depend on its anisotropy and on quantum fluctuations, which are left out.", "With the same couplings, quantum spins that all had one S would have mean-field and Curie–Weiss temperatures (S + 1)/S times as large as these classical ones. But the model's moments differ in size, and if the real spins do too, no such factor holds.", "The remaining notes are on the crystal's structure and ground state.", "The crystal's relaxation began in space group P-31c with 16 atoms in the primitive cell, and didn't keep that symmetry.", "Against the structure on which the magnetic orders were first compared, the lowest one's relaxation strains the crystal by up to 5.2% and shifts atoms by up to 0.46 Å.", "The crystal has moments on Au, which has no U, and in our tests on such compounds the gap in r²SCAN+U was typically a third of HSE06's."]}, "run_times": {"this_property": ["r²SCAN+U single point, 22 runs (spin-polarised): from 15 s (32 atoms, 54 k-points) to 70 s (64 atoms, 3×3×3 k-mesh) on 16 vCPUs (AMD EPYC), summing to 14 min.", "r²SCAN+U single point (32 atoms, 54 k-points, spin-polarised): 37 s on 16 vCPUs (AMD EPYC).", "UppASD, classical Heisenberg Monte Carlo temperature scan with the model's ground state (8 spins and 24 couplings per cell, supercells of some thousands of spins): 2.1 min on 16 vCPUs (AMD EPYC).", "Together these used 4.4 vCPU-hours."]}}